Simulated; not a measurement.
{"formula": "C2H9N4NaO3S", "space_group": "P-1", "property": "band gap under pressure", "method": {"name": "r²SCAN+rVV10, from cells of slightly less and more volume with the shape and atoms relaxed, at 0 K", "program": "dft", "known_error": "In our tests of r²SCAN on nine mostly stiff crystals without moments, the gap's dE/d ln V was on average 1.0 eV from the measured one and its dE/dP 7 meV per GPa, though a soft crystal's error per GPa can be many times that."}, "notes": ["Its molecules, chains or layers are only weakly bound to one another, so the modulus, and any slope per GPa, is rough.", "The remaining notes are on the crystal's structure and ground state.", "The gap in r²SCAN+rVV10 is typically 20 to 30% too narrow, by our tests."], "values": {"gap_slope_with_pressure_meV_per_GPa": -67.4, "gap_slope_with_log_volume_eV": 1.39, "least_direct_gap_slope_with_log_volume_eV": 1.37, "hydrostatic_bulk_modulus_GPa": 20.6}, "structure": {"cell": {"a": 6.281, "b": 6.847, "c": 9.462, "alpha": 104.78, "beta": 95.85, "gamma": 97.24}, "sites": [["Na", "2i", 0.2335, 0.3918, 0.0243], ["C", "2i", 0.2591, 0.6594, 0.5324], ["C", "2i", 0.3096, 0.0354, 0.6666], ["O", "2i", 0.1056, 0.2652, 0.2092], ["O", "2i", 0.1254, 0.7196, 0.114], ["O", "2i", 0.4021, 0.5498, 0.857], ["N", "2i", 0.218, 0.9423, 0.4253], ["N", "2i", 0.2388, 0.139, 0.4722], ["N", "2i", 0.2626, 0.8742, 0.5442], ["N", "2i", 0.2952, 0.203, 0.6191], ["H", "2i", -0.0311, 0.1713, 0.1764], ["H", "2i", 0.1314, 0.7794, 0.2198], ["H", "2i", 0.1419, 0.6101, 0.5987], ["H", "2i", 0.1698, 0.2273, 0.2945], ["H", "2i", 0.2143, 0.5755, 0.4167], ["H", "2i", 0.2494, 0.8015, 0.0922], ["H", "2i", 0.3617, 0.4444, 0.7622], ["H", "2i", 0.3825, 0.6801, 0.8378], ["H", "2i", 0.4198, 0.6354, 0.573], ["S", "2i", 0.371, 0.0199, 0.8425]], "relaxed_in": "r²SCAN+rVV10", "starting_structure": "a measured one from the Crystallography Open Database"}, "ground_state": {"method": "r²SCAN+rVV10", "program": "dft", "energy_above_hull_meV_per_atom": 165, "band_gap_eV": 3.66, "magnetic_order": "none"}, "notes_on_the_results": {"notes": ["With 2% less and more volume (steps of 0.02 in ln V), and the shape and atoms relaxed, the pressure changes by +0.44 and −0.39 GPa, which is a bulk modulus of 20.6 GPa. Each 1% of volume changes a by 0.50%, b by 0.32% and c by 0.26%, and the angles too.", "The r²SCAN+rVV10 gap changes by −29 meV when squeezed and by +27 meV when stretched, so dE/d ln V is 1.39 eV and dE/dP is −67.4 meV per GPa.", "The least direct gap changes by −28 meV when squeezed and by +27 meV when stretched, so its dE/d ln V is 1.37 eV and its dE/dP is −66.6 meV per GPa.", "The remaining notes are on the crystal's structure and ground state.", "Its volume ends 7% smaller than in the measured structure from which it began. The calculation leaves out thermal and zero-point expansion."]}, "run_times": {"this_property": ["r²SCAN+rVV10 relaxation in a fixed cell, 11 runs (40 atoms, 120 k-points): from 20 s (1 step) to 86 s (9 steps) on 16 vCPUs (AMD EPYC), summing to 9.0 min.", "r²SCAN+rVV10 single point with band energies, 3 runs (40 atoms, 30 k-points, bands at 78 k-points): 13 to 17 s each on 16 vCPUs (AMD EPYC), summing to 46 s.", "Together these used 2.6 vCPU-hours."]}}